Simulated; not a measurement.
{"formula": "Ag5HgCl12", "space_group": "P-1", "property": "effective masses", "method": {"name": "r²SCAN+rVV10 without spin–orbit coupling or phonons, as the bare bands' conductivity masses, averaged over each edge's carriers at 300 K", "program": "The DFT code and BoltzTraP2 26.3.1"}, "notes": ["A carrier's mass is the harmonic mean over directions.", "The distance to the next band is the least at one k-point, among the states within 0.1 eV of the edge.", "The moments are held in their order, which a real crystal may have lost at 300 K. Another order, even of nearly the same energy, can halve or double a heavy mass.", "Values are capped at 50 mₑ. A heavier mass is only rough, and the interpolation's noise can make it far too light.", "The calculated cell is nearly 6 copies of a smaller one. That folds the bands, so the next band can be the same one, brought from another wavevector.", "The remaining notes are on the crystal's structure and ground state.", "Without a U, the gap in r²SCAN+rVV10 of a compound with moments on an open d shell can be several times too narrow.", "r²SCAN+rVV10 can choose the wrong magnetic order, or give one to a crystal that really has none."], "caution": "Some of these results are doubtful; see the notes after them.", "structure": {"cell": {"a": 6.473, "b": 6.481, "c": 11.552, "alpha": 84.93, "beta": 80.53, "gamma": 66.55}, "sites": [["Ag", "1a", 0, 0, 0], ["Ag", "2i", 0.1652, 0.6656, 0.5002], ["Ag", "2i", 0.3326, 0.3325, 0.9979], ["Hg", "1f", 0.5, 0, 0.5], ["Cl", "2i", 0.0777, 0.2962, 0.8722], ["Cl", "2i", 0.1692, 0.3715, 0.3758], ["Cl", "2i", 0.1555, 0.9509, 0.6297], ["Cl", "2i", 0.2559, 0.0399, 0.1254], ["Cl", "2i", 0.4098, 0.6333, 0.8763], ["Cl", "2i", 0.4918, 0.6988, 0.3705]], "relaxed_in": "r²SCAN+rVV10", "starting_structure": "a calculated one from the Alexandria database"}, "values": {"electron_mass_mₑ": 24, "electron_masses_by_direction_mₑ": {"at 10° from the normal to the ab plane": 14, "at 6° from [110]": 21, "at 8° from [1−10]": "over 50"}, "electron_mass_within_layers_mₑ": 37, "electron_density_of_states_mass_mₑ": 12, "effective_density_of_conduction_states_at_300_K_per_cm3": 1.1e+21, "distance_to_the_next_conduction_band_of_its_spin_eV": 0.05, "hole_mass_mₑ": 14, "hole_masses_by_direction_mₑ": {"along [110]": 5.9, "normal to the ab plane": 34, "along [1−10]": "over 50"}, "hole_mass_within_layers_mₑ": 11, "hole_density_of_states_mass_mₑ": 13, "effective_density_of_valence_states_at_300_K_per_cm3": 1.1e+21, "distance_to_the_next_valence_band_of_its_spin_eV": 0.06}, "ground_state": {"method": "r²SCAN+rVV10", "program": "dft", "energy_above_hull_meV_per_atom": 18, "magnetic_order": "antiferromagnetic"}, "notes_on_the_results": {"notes": ["Electrons: 13.6 mₑ at 10° from the normal to the ab plane, 20.8 at 6° from [110] and 210 at 8° from [1−10], with a harmonic mean of 23.8. Within the layers the mass runs from 20.6 mₑ at 2° from [110] to 170 at 2° from [1−10], with a harmonic mean of 36.7, or 29.2 with the heavier counted as 50. Their density-of-states mass, with all bands and valleys, is 12.5 mₑ. At the edge's own wavevector, the next band of its spin lies 0.09 eV higher. Among the states within 0.1 eV of the edge, that vertical distance falls to about 0.05 eV.", "Holes: 5.88 mₑ along [110], 33.5 normal to the ab plane and 140 along [1−10], with a harmonic mean of 14.5. Within the layers the mass runs from 5.88 mₑ along [110] to 140 along [1−10], with a harmonic mean of 11.3, or 10.5 with the heavier counted as 50. Their density-of-states mass, with all bands and valleys, is 12.6 mₑ. At the edge's own wavevector, the next band of its spin lies 0.12 eV lower. Among the states within 0.1 eV of the edge, that vertical distance falls to about 0.06 eV.", "The gap of these bands, 0.47 eV, is well under HSE06's, 1.45, so their edges may be other states than the real ones, or have other shapes.", "The remaining notes are on the crystal's structure and ground state.", "A non-collinear magnetic order, of which none was calculated, is likely to be lower."], "on_the_method": {"known_error": "We have no test on magnets or on bands as narrow as its electrons' and holes', whose masses depend strongly on the functional, and whose real carriers often hop as small polarons."}}, "run_times": {"this_property": ["r²SCAN+rVV10 single point with band energies, 9 runs (36 atoms, 54 k-points, spin-polarised): from 26 s (bands at 1 k-point) to 6.2 min (bands at 160 k-points) on 16 vCPUs, summing to 37 min.", "BoltzTraP2, band interpolation and Boltzmann transport (36 atoms, 24 bands, 400 irreducible k-points): 5 s on 4 vCPUs (AMD EPYC).", "Together these used 9.9 vCPU-hours."]}}